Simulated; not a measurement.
{"formula": "Bi2O3", "space_group": "P2_1/c", "property": "dielectric response", "method": {"name": "r²SCAN perturbation theory, at 0 K", "program": "dft", "known_error": "In our tests of r²SCAN on salts of Pb or Bi, without spin–orbit coupling, the static permittivity was typically 17% from the measured one and up to 68% (12 crystals), and no electronic permittivity under 10 was compared with a measurement."}, "notes": ["The indices and the reflectance, at normal incidence, hold well below the gap and above the vibrations, and the polarisability is by Clausius and Mossotti's relation. A single permittivity is a mean over directions, and the single index and the reflectance follow from the mean electronic permittivity. The principal indices are listed lowest first, and the birefringence is their spread.", "Tensors have x along a and y in the plane of a and b, and a Born tensor is that of the atom at its site's listed position, with a row for each direction of the field. An element's sites are numbered in the structure's order.", "The listed frequencies are harmonic, at Γ and transverse, with each degenerate set given once. Stability away from Γ wasn't calculated.", "The remaining notes are on the crystal's structure and ground state.", "With spin–orbit coupling a gap in r²SCAN is usually too narrow, so it needn't be nearer the real one than the gap without."], "structure": {"cell": {"a": 5.87, "b": 8.222, "c": 7.514, "beta": 112.94}, "sites": [["Bi", "4e", 0.0239, 0.1821, 0.3623], ["Bi", "4e", 0.4589, 0.5419, 0.723], ["O", "4e", 0.232, 0.5288, 0.9911], ["O", "4e", 0.2652, 0.5478, 0.3731], ["O", "4e", 0.277, 0.1963, 0.2084]], "relaxed_in": "r²SCAN", "starting_structure": "a measured one from the Crystallography Open Database"}, "values": {"static_permittivity": 31.8, "electronic_permittivity": 5.92, "ionic_permittivity": 25.9, "refractive_index": 2.43, "principal_refractive_indices": [2.355, 2.426, 2.516], "birefringence": 0.161, "reflectance_below_the_gap": 0.174, "electronic_polarisability_Å3_per_formula_unit": 12.4, "static_permittivity_tensor": [[33.8, 0, -3.8], [0, 21.5, 0], [-3.8, 0, 40.2]], "electronic_permittivity_tensor": [[6.18, 0, 0.21], [0, 5.54, 0], [0.21, 0, 6.04]], "born_charges_e": [{"site": "Bi1", "mean": 4.09, "tensor": [[4.32, 0.54, 0.08], [0.84, 3.54, 0.26], [0.09, -0.31, 4.4]]}, {"site": "Bi2", "mean": 4.4, "tensor": [[4.44, 1.13, 0.14], [0.96, 3.9, 0.27], [0.19, -0.14, 4.85]]}, {"site": "O1", "mean": -2.78, "tensor": [[-2.7, -0.02, -0.33], [0.08, -2.24, -0.38], [-0.4, -0.67, -3.41]]}, {"site": "O2", "mean": -2.77, "tensor": [[-2.83, 0.9, -0.32], [0.87, -1.88, 0.48], [-0.36, 0.57, -3.61]]}, {"site": "O3", "mean": -2.93, "tensor": [[-3.23, 0.61, 0.44], [0.07, -3.33, 0.52], [0.48, 0.35, -2.22]]}], "infrared_active_frequencies_cm-1": [38, 56, 61, 67, 94, 99, 102, 132, 150, 159, 180, 186, 189, 210, 226, 290, 290, 311, 363, 384, 406, 407, 415, 485, 504, 540, 543], "permittivity_that_each_adds": [0.8, 0.28, 0.91, 0.34, 0.14, 0.35, 5.82, 0.38, 1.41, 0.24, 2.13, 0.35, 4.77, 0.72, 2.43, 1.15, 1.49, 0.66, 0.33, 0.01, 0.65, 0.0, 0.18, 0.2, 0.1, 0.04, 0.0], "other_optical_frequencies_cm-1": [55, 63, 64, 70, 88, 93, 96, 104, 121, 141, 142, 153, 159, 187, 213, 216, 279, 318, 319, 323, 337, 376, 412, 434, 444, 451, 459, 467, 526, 543], "highest_polar_longitudinal_frequency_cm-1": 568}, "measured": ["Measured: refractive index 2.45 (at 589 nm).", "Measured: refractive index 2.45 (monoclinic, at 589 nm, only one index listed).", "Measured: static permittivity 40.", "Measured: static permittivity 18.2 (298 K, at 2 MHz)."], "ground_state": {"method": "r²SCAN", "program": "dft", "energy_above_hull_meV_per_atom": 0, "magnetic_order": "none"}, "notes_on_the_results": {"notes": ["Of the 25.9 that the ions add to the mean permittivity, 5.82 comes from the vibration at 102 cm⁻¹ (kinetic energy 81% Bi and 19% O), 4.77 from that at 189 cm⁻¹ (55% O and 45% Bi) and 2.43 from that at 226 cm⁻¹ (88% O and 12% Bi). The lowest vibration that adds 0.1 or more is at 38 cm⁻¹ (94% Bi), and adds 0.80. The polar vibrations' mean frequency, weighted by what each adds and taken over inverse squares, is 114 cm⁻¹.", "The lowest optical vibration's kinetic energy is 94% Bi, and the highest one's 94% O.", "The structure's symmetry forbids piezoelectricity.", "The remaining notes are on the crystal's structure and ground state.", "Without spin–orbit coupling, a wide gap in r²SCAN of an oxide of Bi is typically within about 10% of the measured edge of absorption."]}, "run_times": {"this_property": ["r²SCAN DFPT Γ-point phonons, permittivity and Born charges with their ground state (20 atoms, 48 k-points, 288-point k-mesh for the field's response in a reduced basis): 20 min on 16 vCPUs (Intel Xeon)."]}}